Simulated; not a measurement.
{"formula": "MoTeS", "space_group": "R3m", "property": "dielectric response", "method": {"name": "r²SCAN perturbation theory for the field, and r²SCAN+rVV10 finite displacements for the vibrations, at 0 K", "program": "dft", "known_error": "In our tests against measurements, in r²SCAN, electronic permittivities over 5, in transition metals' compounds, were typically 16% too high (12 crystals), and static ones under 20 in those compounds were 13% off (10, mostly measured at room temperature)."}, "notes": ["In our tests on crystals that have gaps under 1.5 eV and no Pb or Bi, the electronic permittivity was up to 40% off.", "The indices and the reflectance, at normal incidence, hold well below the gap and above the vibrations, and the polarisability is by Clausius and Mossotti's relation. A single permittivity is a mean over directions, and the single index and the reflectance follow from the mean electronic permittivity. The principal indices are listed lowest first, and the birefringence is their spread.", "Tensors have x along a and y in the plane of a and b, and a Born tensor is that of the atom at its site's listed position, with a row for each direction of the field.", "The listed frequencies are harmonic, at Γ and transverse, with each degenerate set given once. Stability away from Γ wasn't calculated.", "The static permittivity is for a cell that keeps its shape, so it leaves out any part from a piezoelectric strain.", "The values leave out spin–orbit coupling.", "The remaining notes are on the crystal's structure and ground state.", "Without spin–orbit coupling, a narrow gap in r²SCAN+rVV10 of a compound of Sb, Te, Hg or Tl can be too wide as well as too narrow."], "structure": {"cell": {"a": 3.355, "c": 19.643}, "sites": [["Mo", "3a", 0, 0, 0], ["Te", "3a", 0, 0, 0.4298], ["S", "3a", 0, 0, 0.2588]], "relaxed_in": "r²SCAN+rVV10", "starting_structure": "a calculated one from the Open Quantum Materials Database"}, "values": {"static_permittivity": 15.7, "electronic_permittivity": 14.7, "ionic_permittivity": 0.97, "refractive_index": 3.84, "principal_refractive_indices": [2.778, 4.269, 4.269], "birefringence": 1.492, "reflectance_below_the_gap": 0.344, "electronic_polarisability_Å3_per_formula_unit": 12.5, "static_permittivity_tensor": [[19.6, 0, 0], [0, 19.6, 0], [0, 0, 7.9]], "electronic_permittivity_tensor": [[18.2, 0, 0], [0, 18.2, 0], [0, 0, 7.72]], "born_charges_e": [{"site": "Mo", "mean": -1.71, "tensor": [[-2.12, 0, 0], [0, -2.12, 0], [0, 0, -0.9]]}, {"site": "Te", "mean": 1.51, "tensor": [[1.81, 0, 0], [0, 1.81, 0], [0, 0, 0.91]]}, {"site": "S", "mean": 0.21, "tensor": [[0.31, 0, 0], [0, 0.31, 0], [0, 0, -0.01]]}], "infrared_active_frequencies_cm-1": [164, 236, 335, 417], "permittivity_that_each_adds": [0.75, 0.06, 0.17, 0.0], "other_optical_frequencies_cm-1": [], "highest_polar_longitudinal_frequency_cm-1": 417}, "ground_state": {"method": "r²SCAN+rVV10", "program": "dft", "energy_above_hull_meV_per_atom": 56, "magnetic_order": "none"}, "notes_on_the_results": {"notes": ["Of the 0.97 that the ions add to the mean permittivity, 0.75 comes from the vibration at 164 cm⁻¹ (kinetic energy 49% Te, 27% Mo and 24% S) and 0.17 from that at 335 cm⁻¹ (64% S and 35% Mo). The polar vibrations' mean frequency, weighted by what each adds and taken over inverse squares, is 180 cm⁻¹.", "The lowest optical vibration's kinetic energy is 49% Te, 27% Mo and 24% S, and the highest one's 71% S and 29% Mo."]}, "run_times": {"this_property": ["r²SCAN+rVV10 finite-difference Γ-point phonons with their ground state (3 atoms, 256 k-points): 42 s on 4 vCPUs (Intel Xeon).", "r²SCAN DFPT permittivity and Born charges with their ground state (3 atoms, 256 k-points, further k-points of its own for the field's response): 37 s on 4 vCPUs (Intel Xeon).", "Together these used 5.3 vCPU-minutes."]}}